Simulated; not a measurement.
{"formula": "Cd(BH4)2", "space_group": "P4_2nm", "property": "electronic permittivity and Born charges", "method": {"name": "HSE06 perturbation theory, with the ions held, on the structure from r²SCAN", "program": "dft", "known_error": "In our tests of HSE06 on 19 crystals without moments, the electronic permittivity was typically 2% from the measured one, and at worst 35% too low."}, "notes": ["The indices and the reflectance, at normal incidence, hold well below the gap and above the vibrations, and the polarisability is by Clausius and Mossotti's relation. A single permittivity is a mean over directions, and the single index and the reflectance follow from the mean electronic permittivity. The principal indices are listed lowest first, and the birefringence is their spread.", "Tensors have x along a and y in the plane of a and b, and a Born tensor is that of the atom at its site's listed position, with a row for each direction of the field. An element's sites are numbered in the structure's order.", "The remaining notes are on the crystal's structure and ground state.", "The gap in r²SCAN is typically 20 to 30% too narrow, by our tests."], "caution": "Some of these results are doubtful; see the notes after them.", "values": {"electronic_permittivity": 2.88, "refractive_index": 1.7, "principal_refractive_indices": [1.682, 1.705, 1.705], "birefringence": 0.022, "reflectance_below_the_gap": 0.067, "electronic_polarisability_Å3_per_formula_unit": 9.6, "electronic_permittivity_tensor": [[2.91, 0, 0], [0, 2.91, 0], [0, 0, 2.83]], "born_charges_e": [{"site": "Cd", "mean": 2.22, "tensor": [[2.24, -0.04, 0], [-0.04, 2.24, 0], [0, 0, 2.2]]}, {"site": "B", "mean": 0.07, "tensor": [[0.12, 0.07, -0.12], [0.07, 0.12, -0.12], [0.05, 0.05, -0.04]]}, {"site": "H1", "mean": -0.26, "tensor": [[-0.15, -0.08, -0.1], [-0.08, -0.15, -0.1], [-0.04, -0.04, -0.48]]}, {"site": "H2", "mean": -0.37, "tensor": [[-0.47, -0.44, -0.03], [-0.44, -0.47, -0.03], [-0.15, -0.15, -0.16]]}, {"site": "H3", "mean": -0.28, "tensor": [[-0.48, 0.02, -0.21], [-0.09, -0.13, -0.08], [-0.29, -0.02, -0.21]]}]}, "structure": {"cell": {"a": 6.014, "c": 5.771}, "sites": [["Cd", "2a", 0, 0, 0], ["B", "4c", 0.2291, 0.2291, 0.2683], ["H", "4c", 0.2042, 0.2042, 0.4733], ["H", "4c", 0.3669, 0.3669, 0.2016], ["H", "8d", 0.054, 0.3017, 0.1892]], "relaxed_in": "r²SCAN", "starting_structure": "a calculated one from the Materials Project"}, "ground_state": {"method": "r²SCAN", "program": "dft", "energy_above_hull_meV_per_atom": 34, "magnetic_order": "none"}, "notes_on_the_results": {"notes": ["The structure's stability wasn't tested in HSE06. In r²SCAN a vibration at Γ is imaginary, at 163i cm⁻¹."]}, "run_times": {"this_property": ["HSE06 single point (22 atoms, 3×3×3 k-mesh): 18 s on 16 vCPUs (Intel Xeon).", "HSE06 DFPT permittivity and Born charges with their ground state (22 atoms, 3×3×3 k-mesh, further k-points of its own for the field's response): 32 s on 16 vCPUs (Intel Xeon).", "Together these used 13 vCPU-minutes."]}}